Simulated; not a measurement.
{"formula": "HfRh6In5", "space_group": "Cmmm", "property": "relaxed structure and formation energy", "method": {"name": "r²SCAN", "program": "dft", "known_error": "On alloys and other crystals with few anions or none in our tests, it missed measured formation enthalpies by 0.05 eV per atom and volumes by 1.5% on average. Its competing phases and elements may have used any of our builds. Put on one zero, their energies agreed within 0.13 meV per atom in nine of ten, but about one magnetic run in fifty ended in another state."}, "notes": ["The values with spin–orbit coupling rest on a further run, with no atom moved. All the others leave it out.", "The hull is built from a list of measured and predicted phases of these elements, in the same method. Most of those were relaxed by a learned potential and then loosely by DFT, which in a few left the potential's cell as it was.", "In our tests the cohesive energies of 22 transition metals missed by 0.4 eV per atom on average, and a compound carries its elements' errors in proportion.", "The states at the Fermi level are averaged over about 0.1 eV.", "A label such as Rh1 counts that element's sites, in the structure's order.", "The formation energy is relative to hcp Hf, fcc Rh and tetragonal In.", "Our list of phases has no other structure of this formula, so none was compared."], "values": {"formation_energy_eV_per_atom": -0.644, "energy_above_hull_meV_per_atom": 0, "cohesive_energy_eV_per_atom": 4.89, "band_gap_eV": 0.0, "states_at_fermi_level_per_eV_per_atom": 0.3, "unenhanced_sommerfeld_coefficient_mJ_per_K2_per_mol_of_atoms": 0.7, "density_g_per_cm3": 11.47, "volume_Å3_per_atom": 16.53, "magnetic_order": "none", "formation_energy_with_spin_orbit_eV_per_atom": -0.645, "band_gap_with_spin_orbit_eV": 0.0, "states_at_fermi_level_with_spin_orbit_per_eV_per_atom": 0.3, "dimensions_of_bonding": 3, "is_polar": false, "nearest_neighbours_Å": {"Hf–Rh": 2.77, "Rh–In": 2.77}, "neighbours": {"Hf": "8 Rh at 2.77 Å and 6 In (4 at 3.12 and 2 at 3.40 Å)", "Rh1": "2 Hf at 2.77 Å, 6 In (2 at 2.77, 2 at 2.79 and 2 at 2.80 Å) and 4 Rh at 3.11 Å", "Rh2": "1 Hf at 2.77 Å, 7 In (3 at 2.78, 3 at 2.79 and 1 at 2.81 Å) and 4 Rh (2 at 3.11 and 2 at 3.14 Å)", "In1": "8 Rh (4 at 2.78 and 4 at 2.80 Å), 4 In at 3.11 Å and 2 Hf at 3.40 Å", "In2": "8 Rh (2 at 2.77, 4 at 2.78 and 2 at 2.79 Å), 2 Hf at 3.12 Å and 2 In at 3.12 Å", "In3": "8 Rh (6 at 2.79 and 2 at 2.81 Å) and 4 In (2 at 3.11 and 2 at 3.14 Å)"}, "lowest_mixture_of_other_formulas": [{"formula": "HfRh4In3", "space_group": "I4/mmm", "share_of_atoms": 0.667, "formation_energy_eV_per_atom": -0.703, "structure_is_from": "Alexandria"}, {"formula": "RhIn", "space_group": "Pm-3m", "share_of_atoms": 0.333, "formation_energy_eV_per_atom": -0.515, "structure_is_from": "the Materials Project"}], "energy_above_that_mixture_meV_per_atom": -4}, "structure": {"cell": {"a": 4.407, "b": 13.236, "c": 6.799}, "sites": [["Hf", "2a", 0, 0, 0], ["Rh", "4l", 0, 0.5, 0.2464], ["Rh", "8n", 0, 0.1657, 0.2484], ["In", "2d", 0, 0, 0.5], ["In", "4i", 0, 0.3334, 0], ["In", "4j", 0, 0.3345, 0.5]], "relaxed_in": "r²SCAN", "before_relaxation": {"source": "a calculated one from the Alexandria database", "space_group": "Cmmm", "cell": {"a": 4.431, "b": 13.322, "c": 6.899}, "sites": [["Hf", "2a", 0, 0, 0], ["Rh", "4l", 0, 0.5, 0.2443], ["Rh", "8n", 0, 0.1651, 0.2481], ["In", "2d", 0, 0, 0.5], ["In", "4i", 0, 0.333, 0], ["In", "4j", 0, 0.3342, 0.5]]}}, "notes_on_the_results": {"notes": ["DFT reaches this structure both by itself and after a learned potential has taken the relaxation's first steps. No distortion of lower symmetry was looked for, except any that an order of spins or orbitals brings, so the crystal may be unstable against one.", "No lower state came from starting with parallel spins."]}, "run_times": {"relaxation_and_ground_state": ["The learned potential PET-MAD, first guess at the structure, which DFT may not use (12 atoms): 16 s on 4 vCPUs (AMD EPYC).", "r²SCAN single point, 6 runs (12 atoms): from 13 s (160 k-points, light settings) to 32 s (432 k-points) on 4 vCPUs (AMD EPYC), summing to 2.2 min.", "r²SCAN relaxation, 3 runs (12 atoms, 192 k-points): from 8 s (2 steps) to 49 s (spin-polarised, 11 steps) on 16 vCPUs (AMD EPYC), summing to 98 s.", "r²SCAN relaxation (12 atoms, 72 k-points, 4 steps): 17 s on 4 vCPUs (AMD EPYC).", "r²SCAN single point with band energies (12 atoms, 216 k-points, bands at 214 k-points): 19 s on 16 vCPUs (AMD EPYC).", "r²SCAN single point with density of states (12 atoms, 135 k-points, 1,080-point k-mesh for the density of states): 11 s on 16 vCPUs (AMD EPYC).", "r²SCAN+SOC single point with density of states (12 atoms, 135 k-points, 1,080-point k-mesh for the density of states): 56 s on 16 vCPUs (AMD EPYC).", "Together these used 60 vCPU-minutes."]}}